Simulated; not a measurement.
{"molecule": "MoBr2(CO)2", "what": "The cross section and rate for the ionisation of dibromodicarbonylmolybdenum by electrons, with its polarisability, in the gas", "formula": "C2Br2MoO2", "ligands": {"CO": "carbonyl"}, "about": "Each species is calculated as one molecule in vacuum, in its lowest form found. Molecules are chosen to fill series, and some have never been made.", "series": ["The ions of MBr2(CO)2, in the gas", "The ions of MoBrₙ(CO)2, in the gas", "The ions of MoBr2(CO)ₙ, in the gas"], "method": {"structure": "The lowest form found of the neutral, a triplet, from starts that the learned potential OrbMol-v2 proposed. It was relaxed in ωB97X-D3(BJ), in PySCF.", "cross_section": "The binary-encounter-Bethe (BEB) model of Kim and Rudd (Phys. Rev. A 50, 3954), a formula with no fitted constant, on the binding and kinetic energies of Hartree–Fock orbitals from PySCF 2.15.1. Those are in def2-TZVP. The level with the largest share (87%) of the orbital that ωB97X-D3(BJ)'s ion lacks is moved to ωB97M-V's vertical ionisation energy, as is any that lies above that, and the others keep Hartree–Fock's energies, which are often too deep. The rates depend strongly on those levels, so they're rougher than the peak. It's the total over all the ions that a collision gives, but leaves out excitation followed by autoionisation. Orbitals of like energies are listed together. Atoms beyond Ne have that basis uncontracted, and SBKJC core potentials, after Huo and Kim (Chem. Phys. Lett. 319, 576). Ionisation from those cores is left out.", "on_G₀W₀'s_levels": "The same sum, on ωB97X-D3(BJ)'s orbitals in that basis, with their binding energies from PySCF's G₀W₀ (density-fitted, by analytic continuation), and with no level moved. Each estimates a band of the photoelectron spectrum, without spin–orbit coupling, though beyond about 20 eV a real band often breaks up into satellites. Levels that DFT puts deeper than 40 eV only keep DFT's energies, and are marked so. A level's make-up is Löwdin's, in the free atoms' orbitals. Each spin has levels of its own, which only roughly stand for the ion's multiplets.", "dipole_and_polarisability": "ωB97M-V without its VV10 term, in PySCF, with all electrons in x2c-TZVPPall and diffuse functions. The polarisability is the electronic part alone, from the dipole in small static fields."}, "checks_against_measurements": ["On 1 measured peak cross section of a transition metal's compound, BEB on Hartree–Fock's levels is off by 0.30 Å² (2.0%), but that is too few to judge. BEB on G₀W₀'s levels is off by 9.7%.", "The rates, and the cross sections away from the peak, aren't checked.", "On 23 measured first photoelectron bands of transition metals' compounds (mostly closed shells), G₀W₀ is off by a mean of 0.25 eV (2.6%) and at most 0.7 eV, which passes the limit of 5% that was set beforehand. Their deeper levels aren't checked.", "On 16 measured polarisabilities (of hydrides, halides, three metallocenes and OsO4), ωB97M-V is off by a mean of 0.31 Å³ (3.6%), which passes the limit of 6% that was set beforehand, as do its trends. It had no case like this one, so this counts as unchecked."], "vertical_ionisation_energy_eV": {"ωB97M-V": 8.59, "PBE0-D3(BJ)": 8.55, "r²SCAN-D4": 8.45, "B2GP-PLYP-D3(BJ)": 8.39, "CCSD(T)": 8.44}, "Hartree–Fock_orbitals_[binding_eV,kinetic_eV,electrons]": [[9.8, 35.3, 1, "moved to the ionisation energy"], [10.0, 44.3, 1], [10.1, 34.3, 1], [11.3, 36.9, 1], [11.4, 17.7, 3], [11.7, 18.9, 3], [12.3, 21.6, 1], [12.3, 31.3, 1], [13.4, 21.4, 1], [13.7, 22.5, 1], [14.0, 37.3, 2], [17.9, 51.8, 3], [18.2, 55.2, 1], [18.7, 52.1, 6], [19.2, 49.5, 2], [23.0, 68.8, 4], [27.6, 14.0, 4], [42.1, 77.8, 4], [50.4, 50.0, 2], [51.0, 49.8, 1], [54.0, 49.5, 3], [82.3, 32.9, 1], [84.9, 32.6, 1], [310.7, 436.1, 4], [563.2, 794.5, 4]], "BEB_cross_section_Å²": {"10 eV": 0.129, "12 eV": 0.741, "15 eV": 2.97, "20 eV": 6.52, "30 eV": 11.7, "50 eV": 15.8, "70 eV": 16.8, "100 eV": 16.4, "200 eV": 13.1, "500 eV": 7.76, "1000 eV": 4.73}, "its_peak": {"eV": 74, "Å²": 16.8}, "BEB_rate_coefficient_for_Maxwellian_electrons_m³_per_s": {"kT = 2 eV": {"value": 4.8e-16, "with_the_methods'_highest_and_lowest_ionisation_energies": [4.8e-16, 5e-16]}, "kT = 3 eV": {"value": 3.8e-15, "with_the_methods'_highest_and_lowest_ionisation_energies": [3.8e-15, 3.9e-15]}, "kT = 5 eV": {"value": 2.4e-14, "with_the_methods'_highest_and_lowest_ionisation_energies": [2.4e-14, 2.4e-14]}, "kT = 10 eV": {"value": 1.2e-13, "with_the_methods'_highest_and_lowest_ionisation_energies": [1.2e-13, 1.2e-13]}}, "on_G₀W₀'s_levels": {"G₀W₀_levels_[binding_eV,kinetic_eV,electrons,make-up]": [[8.6, 41.4, 2, "45% Br 4p, 40% Mo 4d"], [9.1, 47.6, 1, "62% Mo 4d"], [9.7, 48.3, 1, "65% Mo 4d"], [10.8, 18.5, 2, "95% Br 4p"], [11.1, 19.4, 4, "90% Br 4p"], [11.3, 20.4, 1, "86% Br 4p"], [11.7, 23.2, 1, "81% Br 4p"], [11.9, 29.8, 1, "51% Br 4p, 42% Mo 4d"], [12.3, 30.2, 1, "56% Br 4p, 38% Mo 4d"], [12.6, 22.9, 1, "75% Br 4p"], [12.8, 23.6, 1, "72% Br 4p, 20% Mo 4d"], [15.8, 55.4, 2, "42% O 2p, 22% C 2p"], [16.2, 52.9, 6, "51% O 2p, 28% C 2p"], [16.7, 52.0, 4, "59% O 2p, 32% C 2p"], [19.4, 68.6, 3, "48% O 2p, 22% C 2s"], [19.7, 65.1, 1, "42% O 2p, 26% C 2s"], [23.8, 14.3, 4, "92% Br 4s"], [35.4, 78.9, 4, "57% O 2s"], [46.1, 49.9, 3, "97% Mo 4p", "DFT's"], [47.3, 49.8, 3, "97% Mo 4p", "DFT's"], [73.8, 33.1, 2, "96% Mo 4s", "DFT's"], [283.8, 435.4, 4, "99% C 1s", "DFT's"], [526.0, 793.7, 4, "100% O 1s", "DFT's"]], "BEB_cross_section_Å²": {"10 eV": 0.301, "12 eV": 1.35, "15 eV": 4.12, "20 eV": 8.46, "30 eV": 14.4, "50 eV": 18.8, "70 eV": 19.7, "100 eV": 19.0, "200 eV": 15.0, "500 eV": 8.83, "1000 eV": 5.36}, "its_peak": {"eV": 71, "Å²": 19.7}, "BEB_rate_coefficient_for_Maxwellian_electrons_m³_per_s": {"kT = 2 eV": 7.3e-16, "kT = 3 eV": 5.4e-15, "kT = 5 eV": 3.2e-14, "kT = 10 eV": 1.5e-13}, "agreement": "Its first level, at 8.59 eV, is 1% below ωB97M-V's vertical ionisation energy without its spin–orbit shift. Its peak is 17% above that on Hartree–Fock's levels, and its rate at kT = 3 eV is 41% above theirs."}, "in_ωB97M-V": {"dipole_moment_D": 0.42, "mean_polarisability_Å³": 17.6}, "atoms_in_ωB97X-D3(BJ)_Å": "Mo 0.000 0.000 0.000; Br 0.552 1.890 1.400; Br -0.977 -2.207 0.103; C -0.848 0.811 -1.568; O -1.331 1.280 -2.487; C 1.598 -0.246 -1.106; O 2.521 -0.382 -1.758", "run_times": ["ωB97X-D3(BJ) relaxations of a neutral species, with its vibrations, and its single points in four functionals and with spin–orbit coupling, and its ions at that structure, its Hartree–Fock orbitals and its dipole in small fields, in PySCF (7 atoms): 3,218 s on 8 vCPUs (Intel Xeon).", "ωB97X-D3(BJ) single points of a neutral and its cation, with the neutral's Hartree–Fock orbitals and G0W0 levels, in PySCF (7 atoms): 217 s on 8 vCPUs (Intel Xeon)."]}